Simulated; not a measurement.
{"formula": "Ni7In2GaAs2", "space_group": "C2/m", "property": "plasma frequency and Fermi velocity", "method": {"name": "r²SCAN", "program": "The DFT code and BoltzTraP2 26.3.1", "known_error": "In our tests on 28 metals, its plasma frequencies missed the measured ones by 13% in the median and were mostly too high, most of all in the magnets Fe and FeSn, at 1.7 and 2.6 times the measured."}, "notes": ["BoltzTraP2 interpolated the bands from 865 irreducible k-points. The sums over the Fermi surface are at 300 K, without spin–orbit coupling. The plasma frequency is Drude's, unscreened. All electrons are taken to have one mean free path λ, which isn't calculated. Correlations that make electrons heavier are left out."], "structure": {"cell": {"a": 5.096, "b": 5.086, "c": 13.501, "beta": 95.57}, "sites": [["Ni", "2a", 0, 0, 0], ["Ni", "4i", 0.1055, 0, 0.4106], ["Ni", "8j", 0.2153, 0.2497, 0.8698], ["In", "4i", 0.389, 0, 0.5997], ["Ga", "2b", 0, 0.5, 0], ["As", "4i", 0.0634, 0, 0.238]], "relaxed_in": "r²SCAN", "starting_structure": "a calculated one from the Alexandria database"}, "values": {"plasma_frequency_eV": 3.33, "rms_fermi_velocity_1e5_m_per_s": 4.08, "resistivity_times_mean_free_path_1e-16_ohm_m2": 20.1, "lowest_plasma_frequency_eV": 2.7, "highest_plasma_frequency_eV": 3.61, "resistivity_times_mean_free_path_along_best_axis_1e-16_ohm_m2": 17.2, "resistivity_times_mean_free_path_along_worst_axis_1e-16_ohm_m2": 28.4}, "ground_state": {"method": "r²SCAN", "program": "dft", "energy_above_hull_meV_per_atom": 102, "magnetic_order": "none"}, "notes_on_the_results": {"notes": ["The plasma frequency is 3.61 eV at 13° from the normal to the bc plane, 3.59 along b and 2.70 at 13° from c, with a root mean square of 3.33. On their own k-mesh, these sums have 0.37 states per eV and atom at the Fermi level.", "The resistivity times λ is 17.2 × 10⁻¹⁶ Ω m² at 15° from the normal to the bc plane, 17.9 along b and 28.4 at 15° from c, with a harmonic mean of 20.1."]}, "run_times": {"this_property": ["r²SCAN single point with band energies, 5 runs (12 atoms, 256 k-points): from 13 s (bands at 352 k-points) to 42 s (bands at 865 k-points) on 16 vCPUs, summing to 2.1 min.", "BoltzTraP2, band interpolation and Boltzmann transport, 3 runs (12 atoms, 10 bands): from 4 s (138 irreducible k-points) to 10 s (865 irreducible k-points) on 4 vCPUs (AMD EPYC), summing to 19 s.", "Together these used 35 vCPU-minutes."]}}